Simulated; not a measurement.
{"formula": "Cs2Rb3AgCl6", "space_group": "C2/m", "property": "spin–orbit splittings at the band edges", "method": {"name": "r²SCAN with spin–orbit coupling", "program": "dft", "known_error": "In our tests on 11 semiconductors with no atom heavier than tellurium, r²SCAN's split-off energies were typically 5% under the measured ones (in Carrier and Wei, arXiv:cond-mat/0403409), while its gaps are usually too narrow, and its spin splittings have had only one test against measurement (Sakano et al., arXiv:1205.3005)."}, "notes": ["The bands, and so the gap, were made self-consistent with spin–orbit coupling, with no atom moved.", "The crystal has an inversion, which with time reversal keeps every level twofold, so no band's spins are split.", "Coordinates of k are in the reciprocal axes of the conventional cell.", "The remaining notes are on the crystal's structure and ground state.", "r²SCAN+rVV10 puts Cu's and Ag's filled d levels too high, so such a compound's gap is typically 1 to 2 eV too narrow, and can close."], "structure": {"cell": {"a": 8.131, "b": 13.894, "c": 7.906, "beta": 109.12}, "sites": [["Cs", "4g", 0, 0.1704, 0], ["Rb", "2c", 0, 0, 0.5], ["Rb", "4h", 0, 0.3341, 0.5], ["Ag", "2b", 0, 0.5, 0], ["Cl", "4i", 0.3148, 0, 0.201], ["Cl", "8j", 0.2481, 0.1595, 0.7336]], "relaxed_in": "r²SCAN+rVV10", "starting_structure": "a calculated one from the Alexandria database"}, "values": {"r²SCAN_gap_without_the_coupling_eV": 3.76, "r²SCAN_gap_with_the_coupling_eV": 3.73, "valence_top_at": "zone-boundary point k = (0.5, 0.5, 0)", "conduction_bottom_at": "Γ", "valence_spin_splitting_meV": 0, "valence_spin_splitting_coefficient_α_eV_Å": 0, "conduction_spin_splitting_meV": 0, "conduction_spin_splitting_coefficient_α_eV_Å": 0}, "ground_state": {"method": "r²SCAN+rVV10", "program": "dft", "energy_above_hull_meV_per_atom": 72, "magnetic_order": "none"}, "notes_on_the_results": {"notes": ["Without the coupling, neither edge is a threefold level that lies clear of the other bands, so no split-off energy is given."]}, "run_times": {"this_property": ["r²SCAN single point, 2 runs (12 atoms): 14 s (3×3×3 k-mesh) and 31 s (96 k-points) on 4 vCPUs (Intel Xeon).", "r²SCAN single point with band energies (12 atoms, 3×3×3 k-mesh, bands at 81 k-points): 10 s on 16 vCPUs (Intel Xeon).", "r²SCAN single point with band energies (12 atoms, 3×3×3 k-mesh, bands at 33 k-points): 25 s on 4 vCPUs (Intel Xeon).", "r²SCAN+SOC single point with band energies (12 atoms, 3×3×3 k-mesh, with a search for the band edges over many further k-points): 26 s on 16 vCPUs (Intel Xeon).", "Together these used 14 vCPU-minutes."]}}